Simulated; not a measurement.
{"formula": "LaNi6Zn6", "space_group": "Immm", "property": "orbital make-up of the electronic states", "method": {"name": "r²SCAN, with Löwdin's projections of the states", "program": "our DFT code", "known_error": "In our tests on 61 crystals, our DFT code and VASP agreed within 0.05 eV on a centre and 1 point on a share nine times in ten, but another choice of orbitals often changes a share by 10 to 60% of itself, and typically moves a centre by 0.1 eV, or by 0.3 for an early metal's d and 0.7 for a metal's p."}, "notes": ["Our DFT code projects the states on free atoms' orbitals, made orthogonal by Löwdin's method, and our own script averages over energy, so counts and shares are approximate.", "A shell's centre is the mean energy of the middle 80% of its filled states, over all its element's atoms, and its marks are the means around their 10% and 90% points. Its count includes its share of the bonds, so a formally empty shell has one too.", "In our tests against measurement (in arXiv:1505.05245 and arXiv:2007.11150), r²SCAN put the d states of Zn and Cd 1.6 to 3.2 eV too high.", "Energies are from the Fermi level, and states are counted down to −12 eV, or −17 for La 5d and Zn 3d. A shell may have gaps between its marks, so its centre is a mean and needn't be a level. Weight in a distant band can pull a mark far out, and the centre too.", "Densities of states are of both spins, and are converged to about 5%, except beside narrow peaks and in dips. Those at the Fermi level are averaged over about 0.1 eV, so beside a steep edge they take in its tail.", "The rest of the states lies in shells that aren't named, such as most elements' outer s, or in no orbital, as between the atoms. Most metals' empty p shells aren't projected on, so their neighbours' counts and shares take in part of that weight.", "The d shell of La is wide enough to take in part of the neighbours' states, so its weight in the filled states and at the Fermi level can be too high.", "The f shell of La is empty in the free atom, so its count is mixed in from other states, and its weight in the filled states and at the Fermi level depends much on the projection."], "values": {"filled_shells": {"La 5d": {"electrons_per_atom": 2.9, "centre_eV": -2.88, "lower_mark_eV": -6.4, "upper_mark_eV": -0.5}, "La 4f": {"electrons_per_atom": 0.2, "centre_eV": -1.89, "lower_mark_eV": -5.1, "upper_mark_eV": -0.4}, "Ni 3d": {"electrons_per_atom": 9.0, "centre_eV": -1.72, "lower_mark_eV": -3.2, "upper_mark_eV": -0.7}, "Zn 3d": {"electrons_per_atom": 10.0, "centre_eV": -7.44, "lower_mark_eV": -7.9, "upper_mark_eV": -7.0}}, "states_at_the_fermi_level_per_eV_per_atom": 0.48, "mean_states_per_eV_per_atom_in_ranges_from_the_fermi_level": {"−1.5 to 0 eV": 1.36, "−0.3 to 0 eV": 0.56, "0 to 0.3 eV": 0.44, "0 to 1.5 eV": 0.48}, "shares_at_the_fermi_level_percent": {"Ni 3d": 50, "La 5d": 11, "La 4f": 1, "Zn 3d": 1, "the rest": 37}, "states_at_the_fermi_level_per_eV_per_atom_of_its_element": {"La 5d": 0.68, "La 4f": 0.083, "Ni 3d": 0.52, "Zn 3d": 0.011}}, "structure": {"cell": {"a": 4.919, "b": 8.316, "c": 8.617}, "sites": [["La", "2a", 0, 0, 0], ["Ni", "4h", 0, 0.2656, 0.5], ["Ni", "8k", 0.25, 0.25, 0.25], ["Zn", "4g", 0, 0.3469, 0], ["Zn", "4i", 0, 0, 0.3541], ["Zn", "4j", 0.5, 0, 0.2141]], "relaxed_in": "r²SCAN", "starting_structure": "a calculated one from the Alexandria database"}, "ground_state": {"method": "r²SCAN", "program": "our DFT code", "energy_above_hull_meV_per_atom": 54, "magnetic_order": "none"}, "notes_on_the_results": {"notes": ["Within 1.5 eV of the Fermi level the density of states, per eV and atom and averaged over about 0.1 eV, is highest (2.60) at −0.80 eV. It stays above half of that from −2.48 to −0.63 eV, which reaches beyond those 1.5 eV. Within 1.5 eV of the Fermi level it is lowest (0.33) at +0.35 eV."]}, "run_times": {"this_property": ["Our DFT code, r²SCAN single point with density of states (13 atoms, 8×8×8 k-mesh, 15×15×15 k-mesh for the density of states): 76 s on 16 vCPUs (AMD EPYC)."]}}